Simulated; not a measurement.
{"formula": "TiCoCuGa", "space_group": "F-43m", "property": "Bader charges", "method": {"name": "r²SCAN, with Bader's analysis of the density", "program": "our DFT code", "known_error": "In our tests on over 100 crystals, our DFT code's and VASP's mean charges of an element differed by 0.01 e in the median, and by about 0.3 e at most, in perchlorates, where our DFT code's match a calculation with all the electrons."}, "notes": ["A Bader charge is not an oxidation state: in a salt it's usually smaller, and in an alloy it also counts how the atoms share the space.", "Our own script averages the atoms' charges, and gives any maximum of the density on a bond between two like atoms of a non-metal or metalloid to those atoms.", "Electrons between the atoms, as in an electride, count as an atom's unless the density has a maximum there.", "The remaining notes are on the crystal's structure and ground state.", "r²SCAN puts the magnetic metals Cr, Fe and Co too low in energy beside many of their compounds, so one that has been made can seem unstable, most of all where that element is among its competing phases.", "r²SCAN can give a metal moments that are too large, or that the real one lacks, and can choose the wrong order."], "caution": "The crystal's structure or ground state is in some doubt; see the notes after the results.", "values": {"mean_charges_e": {"Ti": 1.34, "Co": -0.67, "Cu": -0.57, "Ga": -0.1}, "mean_basin_volumes_Å3": {"Ti": 9.8, "Co": 14.3, "Cu": 13.6, "Ga": 13.9}}, "structure": {"cell": {"a": 5.91}, "sites": [["Ti", "4a", 0, 0, 0], ["Co", "4c", 0.25, 0.25, 0.25], ["Cu", "4d", 0.75, 0.75, 0.75], ["Ga", "4b", 0.5, 0.5, 0.5]], "relaxed_in": "r²SCAN", "starting_structure": "a calculated one from the Open Quantum Materials Database"}, "ground_state": {"method": "r²SCAN", "program": "our DFT code", "energy_above_hull_meV_per_atom": 61, "magnetic_order": "antiferromagnetic"}, "notes_on_the_results": {"notes": ["The remaining notes are on the crystal's structure and ground state.", "In its magnetic order, a distortion strains the crystal by up to 0.2% and shifts atoms by up to 0.02 Å, which is averaged out in the structure that is given."]}, "run_times": {"this_property": ["Our DFT code, r²SCAN single point with Bader charges (8 atoms, 864 k-points, spin-polarised): 75 s on 4 vCPUs (AMD EPYC)."]}}